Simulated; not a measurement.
{"step": "N–H + H on an anion → bare N + H₂, in a cell of charge +1", "site": "a dangling bond on N, backed by two Si and one Ga", "place": "1.1 Å into the amorphous Si₃N₄ from interface 1, the Ga face, (0001), of GaN under Si₃N₄", "stack": "Si₃N₄ on the polar faces of GaN", "series": ["the step X–H + H on an anion → bare X + H₂, in a cell of charge +1 (X is the site's own atom), at the dangling bonds in a stack of Si₃N₄ on the polar faces of GaN", "X–H + H on an anion → bare X + H₂, in a cell of charge +1 (X is the site's own atom), at the dangling bond that H152 leaves in a stack of Si₃N₄ on the polar faces of Al₀.₂₅Ga₀.₇₅N, and in stacks of the same bonding, by the channel's share of Al"], "model": "The clean cell has 292 atoms and is 11.5 × 11.5 Å in the plane. It repeats 12 Å of GaN and 11 Å of amorphous Si₃N₄, with no vacuum. In the plane the GaN has r²SCAN's lattice constant (a = 3.184 Å). The film is one small network of about 3.0 g/cm³, which stands in for the glass. 10% of its atoms are H, which its band edges and permittivity leave out. Interface 1 has 13 Ga–N bonds to the film. Interface 2 has seven N–Si bonds to the film, with three threefold N atoms left unbonded to it. Both faces' bonding was chosen by counting electrons, to fill every bond and to offset the crystal's polarisation. In r²SCAN the highest filled level, which lies mostly on N in the film, is 0.4 eV over the channel's valence edge. The cell has one twofold N atom, five fourfold N atoms and one fivefold Si atom. The cell is one of 48 networks that were annealed by switching bonds under a model of springs, with 21 H atoms on chosen sorts of site. The learned potential PET-MAD relaxed the lowest, and r²SCAN chose among eight for a low energy, a clean gap, a small field in the channel and a usual density. The cell was aged until 47 anneals and pushes with PET-MAD proposed nothing that r²SCAN put 0.01 eV lower. r²SCAN then relaxed its atoms and its period. A real interface has many local structures, and this is only one.", "method": "Plane-wave PAW DFT in our DFT code, with waves that fade out about a cutoff of 510 eV and end at 561, the one k-point (¼, ¼, ¼) and 0.01 eV of Gaussian smearing. A model of springs sketched routes for this step, with its possible partners and the sides from which they meet. PET-MAD and another learned potential followed those, and proposed 6 routes. The meta-GGA r²SCAN took a single point at each one's top, and relaxed the ends of each, with all atoms free in a fixed lattice. It ran a climbing-image nudged elastic band of five inner images on 2 of them, and the one with about the lowest top is given, with a preference for the named bonds and for low ends. The values in the screened hybrid HSE06 and the double range-separated hybrid HISS are single points on r²SCAN's structures. A charge's periodic images are removed by this study's own solution of Komsa and Pasquarello's model for layered dielectrics. A band edge is the bulk's in the same functional, lined up by the potential in its layer. Every functional's start, top and end were solved with a search for lower electronic states. This is one step at one site of one model, and another mechanism can be lower. The energies have no vibrations, tunnelling or temperature.", "known_errors": "Against 10 measured activation energies of H₂'s reaction with dangling bonds and of the H's loss, with zero-point terms, HSE06 was 0.35 eV off on average (16% of their size). That missed our marks, but beat predicting no change between like cases. The others' mean misses were: HISS 0.36 eV (17%), r²SCAN 0.39 eV (18%). At the Si and Ge of a channel, its barriers counted from H₂ in the gas were on average 0.33 eV too low (21%), and its energies to free an H atom 0.48 eV too high (18%). Some of the measured barriers count from H₂ dissolved in the oxide, which could move that first error by 0.1 eV (6%) either way. Those are all in Si, SiGe, SiC or SiO₂, and no other material's, passivant's or step's energy was checked. This stack's HSE06 barrier for holes from amorphous Si₃N₄ into GaN, at its (0001) face, is 0.10 eV (23%) over the median of 4 laboratories' measurements, which span 1.6 eV. This stack's HSE06 barrier for holes from GaN into amorphous Si₃N₄, at its (000-1) face, is 0.51 eV (11% of the latter layer's calculated gap) under the median of 2 laboratories' measurements. At the nitride's K centre (a dangling bond on Si with three N behind it), HSE06 had the neutral's spin on that Si, as measured, at 6 of 6 sites, and the measured negative U at 2 of 6 sites (with no value at 1). The mean of its two levels was 1.22 eV too low (27% of the gap). This is no independent check. In 162 cases drawn at random, a wider search from another seed found a top over 0.1 eV lower in r²SCAN for 11, by up to 1.05 eV (65% of its barrier). In 124 cases, VASP's r²SCAN barrier on the same structures differed by 0.01 eV on average (0.9%). A site alone was relaxed once from the clean stack's structure, with no search for lower forms. ", "notes": ["The hybrids' values are single points on r²SCAN's path.", "In HSE06, HISS and r²SCAN the top has a hole in the stack's own bands, or on atoms further from the site. Its energy then may depend on this thin cell, so no barrier or reaction energy uses it.", "In HSE06 and r²SCAN the end has a hole in the stack's own bands, or on atoms further from the site. Its energy then may depend on this thin cell, so no barrier or reaction energy uses it.", "In HISS the end has spin or a change of bonds elsewhere in the stack. Its energy then depends on this thin cell, so no barrier or reaction energy uses it."], "conventions": "The reaction energy is the end's less the start's. Each is this route's own local minimum, with the reactants or the products side by side, and their lowest form can lie well under it. Atoms keep their numbers in the clean stack, but for added ones and the site's own H, which follow those, and z runs across the layers. Each near atom is given in one periodic image, so a bond may cross the cell's edge. An IAO charge is an atom's charge in our DFT code's intrinsic atomic orbitals. This thin cell's gap is wider than the bulk's, so it can hold a carrier on atoms that it would leave in a thick layer.", "bonds_in_r²SCAN": {"broken": ["N151–H293", "N266–H294"], "formed": ["H293–H294"]}, "eV over the neutral dangling bond alone, H₂ in the gas and a hole at the valence edge of GaN": {"start": {"HSE06": -3.51, "HISS": -4.03, "r²SCAN": -2.65}}, "paths": {"r²SCAN": {"note": "These energies are of the electronic state that the band followed. With the atoms unmoved, the search for lower states lowered the top by 0.34 eV and the end by 0.36 eV. Only the start, top and end were searched.", "distance_along_it_angstrom": [0.0, 0.84, 1.47, 2.82, 3.35, 4.09, 4.77], "uncorrected_energy_eV": [0.0, 0.64, 0.79, 4.74, 4.72, 4.81, 4.7], "lengths_angstrom": {"N151–H293": [1.04, 1.03, 1.03, 1.79, 2.03, 2.19, 2.44], "N266–H294": [1.04, 1.74, 2.17, 2.16, 2.09, 2.52, 2.54], "H293–H294": [2.39, 2.55, 2.14, 0.76, 0.74, 0.74, 0.74]}}}, "hydrogen's_vibrations_in_r²SCAN": {"moving_atoms_with_all_others_held": ["H293", "H294"], "harmonic_modes_per_cm": {"start": [1029, 1066, 1119, 1208, 2949, 3068], "top": ["504i", 552, 667, 869, 1128, 4265], "end": [541, 720, 797, 830, 972, 4254]}, "zero_point_energy_to_add_eV": {"barrier": {"H": -0.183, "D": -0.13}, "reverse_barrier": {"H": -0.039, "D": -0.028}, "reaction_energy": {"H": -0.144, "D": -0.102}}}, "electrons_in_HSE06": {"gap of GaN, eV": 3.21, "start": {"iao_charges": {"H293": 0.3, "H294": 0.3, "N151": -0.93, "N266": -0.9}}, "top": {"iao_charges": {"H293": 0.03, "H294": 0.0, "N151": -0.76, "N266": -1.06}, "hirshfeld_spins": {"N151": -0.59, "N261": 0.3, "N281": 0.17, "N5": -0.12}}, "end": {"iao_charges": {"H293": 0.06, "H294": 0.0, "N151": -0.76, "N266": -1.06}, "hirshfeld_spins": {"N151": -0.59, "N261": 0.27, "N281": 0.15, "N5": 0.14}}}, "ends_in_r²SCAN": {"start": [{"atom": "H293", "bonds_angstrom": {"N151": 1.036}}, {"atom": "H294", "bonds_angstrom": {"N266": 1.036}}, {"atom": "N151", "bonds_angstrom": {"H293": 1.036, "Si208": 1.79, "Si211": 1.847, "Ga148": 1.988}, "bond_angles_degrees": [104.8, 104.9, 105.7, 107.5, 113.4, 119.4]}, {"atom": "N266", "bonds_angstrom": {"H294": 1.036, "Si231": 1.797, "Si208": 1.828, "Ga145": 2.027}, "bond_angles_degrees": [90.8, 98.2, 103.6, 117.0, 117.3, 120.7]}], "end": [{"atom": "H293", "bonds_angstrom": {"H294": 0.741}}, {"atom": "H294", "bonds_angstrom": {"H293": 0.741}}, {"atom": "N151", "bonds_angstrom": {"Si211": 1.78, "Si208": 1.79, "Ga148": 1.973}, "bond_angles_degrees": [110.1, 119.4, 120.2]}, {"atom": "N266", "bonds_angstrom": {"Si231": 1.703, "Si208": 1.732, "Ga145": 1.93}, "bond_angles_degrees": [118.2, 119.9, 120.3]}]}, "near_atoms_in_r²SCAN_angstrom": {"start": {"H294": [-0.95, 0.05, 0.2], "H293": [0.38, 1.92, 0.83], "H186": [0.85, -0.01, 1.34], "H159": [0.5, -1.01, 0.18], "Ga136": [0.73, -0.9, -1.37], "N185": [0.9, 0.77, 1.99], "N122": [1.19, 0.92, -1.95], "N266": [-1.95, 0.27, 0.36], "Ga148": [-0.15, 2.27, -1.55], "N129": [-1.06, -1.38, -2.05], "N151": [-0.3, 2.58, 0.41], "Ga145": [-2.38, -0.07, -1.59], "N280": [-1.02, -0.8, 2.76], "Si231": [-2.29, -0.98, 1.61], "Si208": [-1.91, 2.01, 0.93], "Si199": [-0.5, 0.82, 3.03], "N130": [-1.92, 1.72, -2.12], "Si193": [2.53, 1.29, 2.1], "N169": [-1.94, 1.66, 2.56], "Si211": [0.15, 4.24, 1.1], "N243": [-3.04, 3.13, 0.45], "N278": [-3.89, -1.22, 2.03], "H158": [-4.61, 0.78, 0.97], "N276": [1.76, 4.52, 0.56], "N253": [-1.13, 5.19, 0.45]}, "top, those over 0.1 Å from the start": {"H294": [0.0, 0.0, 0.0], "H293": [-0.58, 0.45, 0.01], "H186": [0.79, 0.23, 1.24], "H159": [0.87, -1.47, 0.11], "Ga136": [0.79, -1.01, -1.41], "N185": [0.89, 0.92, 1.97], "N266": [-2.46, 0.38, 0.41], "Ga148": [-0.14, 2.19, -1.45], "N151": [-0.47, 2.6, 0.45], "Ga145": [-2.38, -0.07, -1.46], "N280": [-1.02, -0.72, 2.66], "Si231": [-2.37, -0.88, 1.55], "Si208": [-2.08, 1.98, 0.96], "Si199": [-0.54, 0.92, 2.98], "N169": [-2.01, 1.73, 2.63], "N243": [-3.11, 3.2, 0.47], "N278": [-3.91, -1.28, 2.16], "H158": [-4.56, 0.71, 0.87]}, "end, those over 0.1 Å from the start": {"H294": [0.08, 0.56, -0.14], "H293": [-0.57, 0.23, -0.02], "H186": [0.81, 0.12, 1.28], "H159": [0.79, -1.46, 0.16], "N266": [-2.39, 0.35, 0.41], "N151": [-0.46, 2.62, 0.44], "Ga145": [-2.38, -0.06, -1.48], "Si231": [-2.36, -0.9, 1.56], "Si208": [-2.04, 1.97, 0.95], "N278": [-3.91, -1.28, 2.15], "H158": [-4.56, 0.71, 0.89]}}, "other_routes_in_r²SCAN": ["Its top lies 3.46 eV under the given one's, and in it N276–H293 also forms and H293–H294 doesn't change as named."], "run_times": ["r²SCAN relaxation in our DFT code (292 atoms): 60 s on 16 vCPUs (AMD EPYC).", "r²SCAN single point with a search for lower states in our DFT code, 2 runs (291 to 292 atoms): 124 to 241 s each on 16 vCPUs (AMD EPYC).", "sketches of the reaction's routes from a model of springs: 4 s on 2 vCPUs (AMD EPYC).", "searches for saddles and their ends with a learned potential, and not DFT (293 atoms): 60 s on one shared H100.", "r²SCAN single point in our DFT code, 6 runs (293 atoms): 68 to 187 s each on 16 vCPUs (Intel Xeon, Intel Xeon 6975P-C).", "r²SCAN relaxation of a reaction's end in our DFT code, 7 runs (291 to 293 atoms): 171 to 592 s each on 16 vCPUs (AMD EPYC, Intel Xeon, Intel Xeon 6975P-C).", "r²SCAN relaxation of a reaction's end in our DFT code, 8 runs (293 atoms): 10 to 18 s each on one H100.", "search of the reaction's routes with the learned potential PET-MAD (293 atoms): 1,248 s on 16 vCPUs (AMD EPYC).", "r²SCAN elastic band in our DFT code, 2 runs (293 atoms): 45 to 82 s each on one H100.", "r²SCAN single point with a search for lower states in our DFT code, 3 runs (293 atoms): 17 to 38 s each on one H100.", "HSE06 single point with a search for lower states in our DFT code, 4 runs (291 to 293 atoms): 43 to 220 s each on one H100.", "HSE06 single point with a search for lower states in our DFT code (292 atoms): 977 s on 32 vCPUs (Intel Xeon).", "HISS single point with a search for lower states in our DFT code, 4 runs (291 to 293 atoms): 60 to 181 s each on one H100.", "HISS single point with a search for lower states in our DFT code (292 atoms): 1,128 s on 32 vCPUs (Intel Xeon).", "r²SCAN displacements of hydrogen in our DFT code, 3 runs (293 atoms): 355 to 1,659 s each on 16 vCPUs (AMD EPYC, Intel Xeon)."]}